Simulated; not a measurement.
{"formula": "Ba4AlSn3", "space_group": "Pmm2", "property": "plasma frequency and Fermi velocity", "method": {"name": "r²SCAN", "program": "The DFT code and BoltzTraP2 26.3.1", "known_error": "In our tests on 28 metals, its plasma frequencies missed the measured ones by 13% in the median and were mostly too high, most of all in the magnets Fe and FeSn, at 1.7 and 2.6 times the measured."}, "notes": ["BoltzTraP2 interpolated the bands from 294 irreducible k-points. The sums over the Fermi surface are at 300 K, without spin–orbit coupling. The plasma frequency is Drude's, unscreened. All electrons are taken to have one mean free path λ, which isn't calculated. Correlations that make electrons heavier are left out.", "These are the figures of the magnetic order that is given, and can change much with that order."], "caution": "The crystal's structure or ground state is in some doubt; see the notes after the results.", "structure": {"cell": {"a": 4.671, "b": 5.317, "c": 12.749}, "sites": [["Ba", "1a", 0, 0, 0], ["Ba", "1b", 0, 0.5, 0.4981], ["Ba", "1c", 0.5, 0, 0.2725], ["Ba", "1d", 0.5, 0.5, 0.7721], ["Al", "1a", 0, 0, 0.6997], ["Sn", "1b", 0, 0.5, 0.2077], ["Sn", "1c", 0.5, 0, 0.569], ["Sn", "1d", 0.5, 0.5, 0.065]], "relaxed_in": "r²SCAN", "starting_structure": "a calculated one from the Alexandria database"}, "values": {"plasma_frequency_eV": 1.68, "rms_fermi_velocity_1e5_m_per_s": 3.26, "resistivity_times_mean_free_path_1e-16_ohm_m2": 69.6, "lowest_plasma_frequency_eV": 0.38, "highest_plasma_frequency_eV": 2.12, "resistivity_times_mean_free_path_along_best_axis_1e-16_ohm_m2": 44.9, "resistivity_times_mean_free_path_along_worst_axis_1e-16_ohm_m2": 702, "spin_polarisation_of_current_percent": 5}, "ground_state": {"method": "r²SCAN", "program": "dft", "energy_above_hull_meV_per_atom": 42, "magnetic_order": "ferromagnetic", "kind_of_order_is_decided_in_this_method": false}, "notes_on_the_results": {"notes": ["The plasma frequency is 2.12 eV along a, 1.96 along b and 0.38 along c, with a root mean square of 1.68.", "The resistivity times λ is 44.9 × 10⁻¹⁶ Ω m² along a, 51.4 along b and 702 along c, with a harmonic mean of 69.6.", "The mean plasma frequency is 1.22 eV for the majority spin and 1.16 eV for the minority spin, which add in squares. In these sums the two spins have 0.12 and 0.29 states per eV and atom, with root-mean-square velocities of 4.38 and 2.67 × 10⁵ m/s. With one relaxation time, the current's spin polarisation is 5%, in favour of the majority spin.", "The remaining notes are on the crystal's structure and ground state.", "The magnetic order is undecided, since no order with opposed spins was tried. DFT often gives a metal weak moments that the real one lacks, so this one's may not be real."]}, "run_times": {"this_property": ["r²SCAN single point with band energies, 5 runs (8 atoms, 288 k-points, spin-polarised): from 29 s (bands at 54 k-points) to 78 s (bands at 294 k-points) on 16 vCPUs (AMD EPYC), summing to 4.2 min.", "BoltzTraP2, band interpolation and Boltzmann transport, 3 runs (8 atoms, 10 bands): from 3 s (54 irreducible k-points) to 4 s (294 irreducible k-points) on 4 vCPUs (AMD EPYC), summing to 10 s.", "Together these used 69 vCPU-minutes."]}}